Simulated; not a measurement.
{"formula": "NpAuGa", "space_group": "P6_3/mmc", "property": "Mössbauer parameters", "of": {"nucleus": "197Au"}, "method": {"name": "r²SCAN", "program": "dft", "known_error": "Those of linear gold(I) were 11 to 38% too small, and those of square-planar gold(III) up to 1.9 mm/s off, most of all where the measured one is near zero. These runs use the DFT code's usual PAW data, as the ground state did."}, "notes": ["The hyperfine field rests on the calculated magnetic order, leaves out its orbital and dipolar parts, which can be as large, and isn't given as a value. It has hardly been tested at this nucleus, and may be several times off.", "Spin–orbit coupling is left out, which can move the gradients at and beside Np and Au. In our tests it moved some heavy elements' by next to nothing, and Bi's in Bi₂Se₃ by over half.", "The gradients are those of the magnetic state, whose order, uneven filling of the orbitals or slight distortion can give a site a gradient or an asymmetry that the structure's symmetry forbids.", "The line was fitted to shifts from −1.47 to +2.45 mm/s, so one outside that range may be further off.", "The remaining notes are on the crystal's structure and ground state.", "A partly filled 5f shell has several states in r²SCAN, and a calculation can end in one that is up to 0.1 eV per atom above the lowest, with another gap and another ranking of the magnetic orders. In our tests, r²SCAN's volumes for metals with moments on uranium, plutonium or americium ran from 6% too small to 15% too large.", "The ground state's moments on neptunium are the spins alone, without the orbital moments that spin–orbit coupling brings. The real moments on neptunium, and their order, may be quite different, and in many such metals they vanish.", "DFT can miss strong correlation in the 5f bands of neptunium, so the real states at the Fermi level may be quite different.", "r²SCAN can give a metal moments that are too large, or that the real one lacks, and can choose the wrong order."], "caution": "The crystal's structure or ground state is in some doubt; see the notes after the results.", "structure": {"cell": {"a": 4.548, "c": 7.304}, "sites": [["Np", "2a", 0, 0, 0], ["Au", "2c", "1/3", "2/3", 0.25], ["Ga", "2d", "1/3", "2/3", 0.75]], "relaxed_in": "r²SCAN", "starting_structure": "a calculated one from the Open Quantum Materials Database"}, "values": {"sites": {"Au": {"isomer_shift_mm_per_s": null, "quadrupole_splitting_mm_per_s": 3.5, "Vzz_1e21_V_per_m2": 33.0, "asymmetry": 0.04, "Vzz_axis": "along c", "contact_hyperfine_field_T": null}}}, "ground_state": {"method": "r²SCAN", "program": "dft", "energy_above_hull_meV_per_atom": 25, "magnetic_order": "antiferromagnetic"}, "notes_on_the_results": {"notes": ["The parameters are for atoms at rest. Velocities are for the γ ray of 77.3 keV. The splitting has the sign of eQVzz, for the ground level's tabulated quadrupole moment Q of +547 mb (Stone, IAEA, INDC(NDS)-0833, 2021).", "At Au the isomer shift comes out as +4.92 mm/s.", "At Au the calculation gives a contact hyperfine field of size 14.8 T.", "By Löwdin's projections in the DFT code, Au's d orbitals hold 9.47 electrons, and dxy + dx²−y² − (dxz + dyz)/2 − dz² is −0.07, with z along the axis of Vzz. These counts move charge from anions to cations, so they compare only between sites with like neighbours, and to about 0.03 electron. A positive imbalance makes Vzz more positive, but uneven p orbitals, which aren't counted, often outweigh it.", "The isomer shift is against a source in Pt, from the density at the nucleus by a straight line that is fitted to the measured shifts of 12 sites. It misses those by nearly a fifth of their range, so the shift isn't given as a value.", "The remaining notes are on the crystal's structure and ground state.", "The crystal's relaxation moved far from the starting structure.", "In its magnetic order, a distortion shifts atoms by up to 0.02 Å, which is averaged out in the structure that is given."]}, "run_times": {"this_property": ["r²SCAN single point with electric field gradients (12 atoms, 672 k-points, spin-polarised): 45 s on 16 vCPUs (Intel Xeon).", "r²SCAN single point with electric field gradients on a coarser k-mesh as a check (12 atoms, 320 k-points, spin-polarised): 4.1 min on 4 vCPUs (Intel Xeon).", "r²SCAN single point (12 atoms, 320 k-points, spin-polarised): 69 s on 16 vCPUs (Intel Xeon).", "Together these used 47 vCPU-minutes."]}}